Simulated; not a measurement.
{"material": "amorphous Ge₃₄Te₄₅S₂₁", "family": "selector and phase-change alloys", "design": {"base": "Te", "second": "Ge", "second_percent": 34, "third": "S", "third_percent": 21, "fourth": null, "fourth_percent": 0}, "nominal_atomic_percent": {"Ge": 34.0, "S": 21.0, "Te": 45.0}, "method": "One cell of this glass, which learned potentials quenched from the melt and DFT then relaxed. One cell's values scatter about the glass's. The melts were cooled under a load, which was chosen to bring six trial glasses near their measured densities. So fast a quench leaves more disorder than a real glass has, and the composition may really crystallise or unmix. VASP then calculated the cells in r²SCAN+rVV10 at one k-point, without spin. A cell counts as relaxed if no force is over 0.15 eV/Å. A learned potential proposes how the ions follow a strain or a field, and directions in which it slides are pinned. That can leave one cell's modulus a fifth too high. The moduli are Voigt's averages, an upper bound. Neighbours are counted within 0.4 Å of the sum of their covalent radii but not across four-membered rings, and their means are over the atoms. The mean bond length averages each kind of bond's median. The formation energy is from the elements' crystals and molecules, whose runs had their own cutoff and k-meshes, with no correction. The electrons' responses are plain r²SCAN's. The spectrum is of independent electrons on a finer mesh, with the empty bands raised by HSE06's shift. Tauc's line is fitted where α is 100,000 to 400,000 per cm. The index is at 1550 nm, from that spectrum alone. The index leaves out the defects' absorption, below the Tauc gap or under 0.25 eV in r²SCAN. A nearly gapless cell's index can be a fifth from the others'.", "check_against_measurements": {"summary": "Against measurements on chalcogenide films and glasses, this method's mean error, and its root-mean-square error in a change, were: density 3% low and 4% (32 cases, and 1 with no value); Young's modulus 14% low and 20% (32 cases); index 7% high and 11% (18 cases); dielectric constant κ 4% high and 24% (8 cases, and 2 with no value); Tauc gap 22% low and 29% (27 cases). Over amorphous materials of all sorts, they were 1% high and 2% for 50 bond lengths, and 1% high and 13% for 53 coordination numbers. Between like materials the Tauc gap did no better than predicting no change. There were too few cases to judge dielectric constant κ. No formation energy or thermal conductivity was compared.", "properties": {"density": {"bar": "met", "least_change_taken_as_resolved": "10%"}, "Young's modulus": {"bar": "missed, with an error in a change of 20%, against a bar of 13% and 44% for predicting no change", "least_change_taken_as_resolved": "22%"}, "refractive index": {"bar": "missed, with an error in a change of 11%, against a bar of 3.5% and 22% for predicting no change", "least_change_taken_as_resolved": "13%"}, "mean bond length": {"bar": "missed, with an error in a change of 2.7% among films, against a bar of 2% and 22% for predicting no change", "least_change_taken_as_resolved": "4%"}, "mean coordination number": {"bar": "missed, with an error in a change of 13% (15% among films), against a bar of 10% and 69% for predicting no change", "least_change_taken_as_resolved": "17%"}}, "failed": {"Tauc gap, between like materials": "an error in a change of 29%, against a bar of 9% and 24% for predicting no change"}}, "atoms_in_the_cell": {"Ge": 34, "S": 21, "Te": 45}, "density_g_per_cm3": 4.685, "youngs_modulus_gpa": 19.478, "mean_coordination": 2.72, "mean_bond_length_angstrom": 2.526, "formation_energy_ev_per_atom": -0.04, "static_dielectric_constant": 18.257, "refractive_index": 3.592, "tauc_gap_ev": 0.681, "bulk_modulus_gpa": 14.644, "shear_modulus_gpa": 7.619, "electronic_dielectric_constant": 10.999, "hse06_gap_between_levels_at_gamma_ev": 1.044, "failures": [], "structure_from_the_learned_potential": {"cubic_cell_side_angstrom": 14.61, "positions_angstrom": {"Ge": [[5.5, 2.892, 6.448], [0.134, 9.257, 13.331], [10.37, 13.266, 6.752], [2.769, 11.32, 5.564], [8.919, 4.086, 7.353], [13.891, 14.386, 0.976], [4.839, 8.399, 13.643], [3.582, 7.96, 11.518], [6.206, 6.445, 14.152], [3.021, 0.702, 4.595], [0.181, 6.008, 11.954], [5.707, 4.787, 8.122], [4.558, 8.247, 8.274], [3.767, 6.86, 1.936], [14.537, 11.583, 3.556], [5.327, 14.545, 0.424], [13.719, 4.062, 13.056], [2.566, 9.847, 8.776], [10.252, 4.851, 10.553], [7.35, 0.015, 8.17], [10.772, 10.223, 4.986], [9.867, 4.413, 14.553], [13.36, 0.64, 4.278], [0.029, 1.286, 11.309], [11.301, 11.945, 13.812], [2.927, 12.813, 2.184], [7.903, 6.837, 1.321], [5.675, 3.004, 1.903], [7.058, 4.988, 12.286], [1.183, 0.616, 8.162], [0.167, 6.551, 0.737], [12.112, 0.893, 8.724], [13.812, 12.86, 10.166], [0.122, 8.574, 6.172]], "S": [[4.576, 5.263, 0.537], [1.586, 6.365, 13.66], [0.239, 2.165, 13.382], [8.661, 6.216, 11.277], [9.427, 3.12, 9.35], [13.063, 13.23, 3.058], [13.763, 8.524, 0.72], [3.924, 12.755, 0.194], [1.348, 11.214, 1.903], [3.485, 8.759, 0.789], [11.827, 11.632, 6.444], [7.945, 3.483, 13.765], [10.398, 13.828, 8.885], [2.043, 0.198, 2.497], [12.64, 0.221, 11.12], [13.217, 4.956, 0.445], [0.819, 12.388, 5.394], [7.617, 5.865, 7.581], [13.797, 13.98, 7.978], [4.051, 6.188, 7.47], [5.482, 7.933, 10.278]], "Te": [[6.067, 10.674, 13.42], [12.115, 6.301, 9.432], [12.754, 7.648, 11.977], [7.961, 2.36, 5.683], [0.697, 1.784, 5.616], [7.918, 12.94, 6.01], [10.718, 10.424, 1.257], [10.251, 8.073, 6.488], [4.704, 0.786, 7.663], [10.195, 6.976, 0.195], [8.67, 9.397, 8.273], [3.33, 12.158, 7.913], [11.099, 0.887, 5.494], [0.215, 2.939, 9.366], [5.579, 3.665, 10.533], [1.522, 5.895, 2.838], [11.231, 3.259, 12.543], [1.637, 13.94, 11.017], [2.055, 6.105, 10.208], [9.012, 14.527, 1.726], [7.887, 4.958, 3.166], [2.615, 10.375, 11.283], [13.21, 9.279, 4.066], [10.17, 3.488, 2.375], [6.286, 9.642, 6.885], [4.136, 2.051, 14.339], [0.036, 5.963, 6.38], [4.653, 12.071, 3.994], [9.39, 12.053, 3.148], [12.496, 5.539, 4.675], [9.775, 11.708, 11.631], [7.415, 14.036, 13.59], [11.322, 14.447, 14.545], [6.619, 12.52, 9.717], [2.516, 8.782, 5.207], [11.504, 4.366, 7.015], [13.345, 2.159, 2.216], [5.63, 14.394, 11.427], [14.568, 9.663, 8.494], [4.012, 3.397, 4.297], [8.424, 9.521, 12.431], [13.812, 11.744, 13.284], [7.19, 8.961, 2.621], [6.241, 0.322, 2.852], [5.46, 7.256, 3.927]]}}, "structure_relaxed_by_dft": {"cubic_cell_side_angstrom": 14.657, "positions_angstrom": {"Ge": [[5.358, 2.944, 6.875], [0.392, 9.112, 13.236], [10.308, 13.469, 6.62], [2.822, 11.401, 5.516], [8.941, 4.053, 7.553], [13.705, 14.141, 0.832], [4.883, 8.489, 13.743], [3.675, 8.002, 11.552], [6.467, 6.663, 14.207], [2.763, 0.665, 4.831], [0.331, 5.973, 11.917], [5.787, 4.958, 8.269], [4.678, 8.404, 8.34], [3.903, 6.766, 1.928], [14.534, 11.723, 3.597], [5.22, 0.03, 0.304], [13.917, 4.024, 12.982], [2.708, 10.01, 8.776], [10.431, 4.973, 10.662], [6.774, 0.814, 9.759], [10.779, 10.352, 5.109], [10.053, 4.425, 14.543], [13.184, 0.715, 4.084], [14.589, 1.271, 11.132], [11.624, 11.471, 13.863], [2.832, 13.002, 2.158], [8.104, 6.727, 1.435], [5.342, 3.141, 1.81], [7.31, 5.262, 12.334], [1.037, 0.69, 7.969], [0.464, 6.419, 0.657], [11.975, 1.042, 8.627], [13.535, 12.953, 9.814], [0.057, 8.742, 6.184]], "S": [[4.768, 5.359, 0.38], [1.83, 6.131, 13.594], [0.276, 2.038, 13.233], [9.003, 6.475, 11.457], [9.426, 3.253, 9.626], [12.94, 13.241, 3.074], [14.208, 8.445, 0.671], [3.618, 13.064, 0.072], [1.244, 11.388, 1.89], [3.522, 8.701, 0.876], [11.822, 11.834, 6.477], [8.15, 3.573, 13.612], [10.215, 14.073, 8.732], [2.058, 0.364, 2.602], [12.533, 0.312, 10.95], [13.45, 4.939, 0.338], [0.856, 12.51, 5.411], [7.732, 5.924, 7.662], [13.616, 14.184, 7.739], [4.158, 6.342, 7.528], [5.616, 8.072, 10.334]], "Te": [[5.983, 10.854, 13.533], [12.28, 6.313, 9.437], [12.896, 7.565, 12.015], [7.776, 2.056, 6.395], [0.422, 1.976, 5.397], [7.993, 12.875, 5.625], [11.177, 10.147, 1.399], [10.327, 8.255, 6.715], [4.308, 1.333, 8.576], [10.507, 6.996, 0.464], [8.634, 9.691, 8.341], [3.464, 12.309, 7.833], [10.835, 0.942, 5.115], [0.133, 2.999, 9.26], [5.622, 3.971, 10.751], [1.724, 5.62, 2.768], [11.409, 3.281, 12.528], [1.403, 13.886, 10.638], [2.156, 6.205, 10.112], [8.747, 14.416, 1.562], [7.848, 4.52, 2.872], [2.821, 10.502, 11.304], [13.189, 9.439, 4.002], [10.355, 3.228, 2.199], [6.368, 9.614, 6.763], [4.286, 2.211, 14.063], [14.622, 6.108, 6.283], [4.629, 12.091, 3.805], [9.346, 11.918, 3.287], [12.354, 5.665, 4.771], [10.172, 10.497, 11.887], [7.324, 13.956, 13.601], [11.203, 14.011, 14.377], [6.972, 12.754, 9.675], [2.476, 8.85, 5.218], [11.52, 4.259, 7.048], [13.302, 2.011, 1.852], [5.246, 13.956, 11.452], [0.093, 9.72, 8.601], [3.964, 3.274, 4.682], [8.371, 9.514, 13.702], [14.054, 11.587, 13.041], [7.32, 8.734, 2.913], [6.185, 0.481, 2.712], [5.47, 7.011, 4.007]]}}, "run_times": ["melt and quench on a learned NEP in LAMMPS, and an anneal on PET-MAD-S 1.6, 6 runs (100 atoms): 1,249 to 1,639 s each on 4 vCPUs (AMD EPYC).", "r²SCAN+rVV10 relaxation in VASP, 6 runs (100 atoms): 633 to 3,570 s each on 16 vCPUs (AMD EPYC).", "r²SCAN response to a field in VASP, 4 runs (100 atoms): 1,752 to 4,206 s each on 16 vCPUs (AMD EPYC, Intel Xeon).", "r²SCAN+rVV10 force constants in VASP, 4 runs (100 atoms): 494 to 887 s each on 16 vCPUs (AMD EPYC, Intel Xeon).", "r²SCAN+rVV10 elastic constants in VASP, 6 runs (100 atoms): 910 to 1,746 s each on 16 vCPUs (AMD EPYC, Intel Xeon).", "HSE06 levels in VASP, 4 runs (100 atoms): 192 to 328 s each on 16 vCPUs (AMD EPYC, Intel Xeon).", "r²SCAN optical spectrum in VASP, 4 runs (100 atoms): 498 to 1,010 s each on 16 vCPUs (AMD EPYC, Intel Xeon)."]}